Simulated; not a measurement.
{"material": "amorphous SiO₂/largely crystalline HfO₂ with an oxide layer of 75% Pm and 25% Lu", "family": "dipole layers between amorphous silica and largely crystalline hafnia", "design": {"dopant": "Pm", "codopant": "Lu", "share": 25}, "added_cations_1e14_per_cm2": {"Lu": 1.81, "Pm": 5.44}, "method": "Learned potentials made this structure. NEP89 quenched the two films, and PET-MAD relaxed them, and then, with every mass set to 25 u, melted the middle of the stack at 5000 K, held it at 3200 K for 4.5 ps, cooled it to 1400 K in 9 ps and then to 100 K, and relaxed it. r²SCAN in our DFT code at 500 eV (PAW, Γ point, dipole correction) then relaxed it for up to 12 steps, towards 0.12 eV/Å. Atoms tagged 0 stayed where the potentials put them, and those tagged 2 moved as one body. The undoped stacks' and crystalline oxides' values were calculated beforehand in our DFT code, with the same PAW files. A threshold shift is the vacuum step of a blank, which is the same stack with a layer of HfO₂, less this stack's. The learned potential is poor for open 4f shells, so it melted La in place of Pm, and only the DFT relaxation tells the two apart. There Pm is trivalent, with its 4f electrons held in the core, so their levels are left out of the gap.", "check_against_measurements": "This method missed its check: for six elements, differences between mean shifts were 0.32 V off, where 0.25 was allowed and predicting no change gives 0.44. That supports a large change's direction, and not its size. The other quantities are unchecked. No measured shift was compared for Lu. No measured shift was compared for Pm.", "limits": "There is no silicon channel, gate metal or fixed charge, and the layer was put at the interface by hand. The potentials have no explicit long-range electrostatics. PET-MAD's energies favour large dipoles more than r²SCAN's do, so it probably exaggerates differences between layers. The slab's free faces can set its gap. The melt's height is fixed by an assumed volume for each oxide, which the added thickness mostly repeats.", "note": "This is one small glass. Its step scatters from glass to glass by 0.6 to 1.2 V, depending on the layer, so only the mean of many is a prediction. A state's shares are as our DFT code divides it among the atoms, and another division would give other shares.", "caution": "Some of these results are doubtful; see the notes after them.", "zero_of_the_shifts": "The blank only adds HfO₂ to HfO₂, which should shift nothing, yet its vacuum step lies 0.26 ± 0.05 V from that of the stack with no layer, for an unknown cause. So the zero of these shifts is unsure by about that much, and those from the blank were mostly more negative than the measured ones.", "threshold_shift_of_all_cells_V": {"mean": -0.465, "standard_error": 0.071, "cells": 128, "mean_from_the_stack_with_no_layer": -0.201}, "r2SCAN": {"vacuum_step_hafnia_less_silica_eV": -1.392, "slab_gap_eV": 4.314, "highest_filled_state_shares": {"O": 0.94, "Si": 0.0, "Hf": 0.04, "Pm": 0.01, "Lu": 0.0}, "lowest_empty_state_shares": {"O": 0.41, "Si": 0.0, "Hf": 0.57, "Pm": 0.01, "Lu": 0.0}, "threshold_shift_V": -0.303, "largest_force_left_eV_per_angstrom": 0.134, "dopants": {"Lu": {"effective_coordination_number": 4.86, "oxygen_bond_angstrom": 2.225, "share_of_its_oxygens_on_Si": 0.89, "share_of_its_oxygens_on_Hf": 0.33}, "Pm": {"effective_coordination_number": 5.52, "oxygen_bond_angstrom": 2.374, "share_of_its_oxygens_on_Si": 0.62, "share_of_its_oxygens_on_Hf": 0.48}}, "Si_O_Si_bridges": 37, "oxygens_on_one_Si": 22, "O_O_bonds": 0}, "structure_from_the_learned_potentials": {"cell_angstrom": [10.5, 10.5, 29.0], "elements": "O O O O O Si Si O O O O O O O Si O O Si O O O Si Si Si Si O O Si O O O Si O Si O O O O O O O Si O O O Si O Si O O Si Si O O Si O Si O O Si Si O O O Si O Si O O Si O Si O O O O Hf Hf O Hf Hf O O O O O O O O Hf O O Hf Hf O Hf O Hf Hf O O O Hf O Hf Hf O Hf O Hf O O O O Hf O Hf Hf O Hf O Hf O Hf O O O O O O O O O O O O O O O Hf Hf Hf O O O Pm O Lu Lu Pm O O Pm Pm O O O Pm Pm O O O O O", "tags": "00010000110000011110000101110100111110010010011010111110110100111001111021121221221111122221212221111121122211212212122211121112221211222121211211111111111111111111", "positions_angstrom": [[8.595, 2.858, 5.057], [7.49, 2.323, 7.367], [4.572, 2.184, 7.651], [2.086, 4.452, 12.167], [8.938, 7.068, 8.308], [7.246, 3.088, 5.958], [4.482, 1.883, 6.062], [7.182, 4.684, 6.24], [8.334, 5.955, 10.486], [5.502, 10.452, 8.637], [0.291, 10.341, 7.721], [3.583, 8.041, 5.605], [9.866, 8.601, 6.015], [5.073, 6.066, 6.169], [10.054, 2.414, 5.659], [0.31, 6.307, 12.24], [1.15, 7.915, 15.332], [4.895, 1.454, 9.06], [5.167, 0.59, 14.131], [5.875, 2.416, 5.378], [7.478, 7.368, 6.206], [3.532, 6.531, 6.209], [8.811, 2.454, 8.289], [2.436, 3.432, 13.452], [6.568, 6.095, 6.743], [8.516, 3.713, 9.235], [7.455, 3.982, 11.722], [6.309, 1.569, 14.729], [2.935, 6.519, 7.729], [3.562, 4.783, 9.546], [10.207, 0.818, 5.321], [3.209, 9.513, 6.192], [8.136, 7.831, 14.6], [10.161, 10.028, 11.841], [8.911, 4.152, 13.952], [3.516, 0.593, 9.74], [8.988, 1.153, 9.198], [2.65, 5.409, 5.395], [6.499, 6.269, 8.364], [5.472, 2.341, 10.211], [4.184, 0.282, 5.817], [2.167, 3.931, 5.936], [1.158, 5.569, 9.758], [8.343, 9.506, 7.834], [10.048, 2.59, 7.269], [7.673, 6.87, 9.344], [7.395, 0.435, 15.23], [9.527, 10.202, 8.731], [8.737, 10.417, 12.554], [0.786, 3.398, 5.233], [6.98, 7.811, 15.754], [1.0, 9.236, 14.362], [9.984, 9.589, 10.231], [4.215, 8.455, 10.01], [0.839, 5.142, 11.316], [2.064, 4.099, 7.57], [4.095, 9.696, 9.014], [0.643, 0.786, 12.148], [1.741, 9.798, 5.597], [8.64, 4.391, 10.672], [8.673, 8.107, 7.039], [3.147, 9.31, 7.795], [10.111, 4.03, 11.245], [0.336, 8.856, 12.877], [5.5, 8.005, 10.966], [3.262, 2.797, 5.531], [2.335, 5.307, 8.641], [6.932, 8.088, 10.121], [5.509, 9.238, 12.037], [7.447, 3.912, 13.367], [7.188, 2.297, 13.554], [0.245, 10.005, 6.131], [3.975, 2.753, 23.877], [2.196, 7.926, 18.408], [7.798, 0.759, 18.049], [1.533, 2.752, 23.937], [6.573, 9.661, 18.7], [2.682, 4.501, 23.512], [9.183, 8.001, 21.923], [9.062, 0.037, 16.603], [0.094, 6.251, 22.413], [9.223, 9.756, 23.873], [2.816, 2.52, 18.959], [3.38, 4.176, 14.567], [3.472, 2.464, 12.665], [5.083, 0.523, 18.073], [10.406, 10.278, 15.014], [9.223, 2.756, 23.875], [6.781, 2.754, 23.93], [2.682, 1.001, 23.51], [6.462, 1.004, 22.112], [5.075, 4.513, 17.77], [7.928, 4.503, 23.504], [3.801, 4.24, 19.434], [1.533, 9.75, 23.936], [0.096, 2.753, 22.407], [9.185, 1.01, 21.919], [9.132, 1.104, 19.827], [1.187, 9.802, 18.477], [7.35, 7.692, 19.225], [2.491, 9.853, 14.179], [0.021, 9.736, 20.296], [2.682, 8.0, 23.513], [7.432, 8.92, 16.891], [2.032, 6.483, 16.88], [5.344, 6.254, 22.403], [6.458, 4.504, 22.113], [7.929, 8.002, 23.505], [2.354, 5.085, 18.311], [4.011, 1.087, 19.686], [3.935, 1.004, 21.925], [9.374, 1.958, 15.956], [6.782, 6.254, 23.928], [3.975, 9.756, 23.882], [9.225, 8.15, 19.784], [3.934, 8.007, 21.926], [3.754, 8.225, 19.774], [7.932, 1.004, 23.502], [1.21, 1.002, 22.121], [0.098, 9.751, 22.406], [10.069, 6.302, 20.17], [9.263, 4.388, 19.816], [0.784, 5.265, 15.999], [5.344, 2.753, 22.404], [7.957, 2.688, 19.816], [3.797, 6.385, 16.066], [10.454, 2.751, 20.324], [1.208, 4.504, 22.126], [1.535, 6.251, 23.943], [3.978, 6.254, 23.879], [7.994, 9.887, 20.116], [6.783, 9.754, 23.931], [4.679, 6.237, 19.983], [5.182, 9.69, 20.297], [9.18, 4.509, 21.92], [3.931, 4.507, 21.923], [9.223, 6.253, 23.884], [5.058, 2.763, 20.237], [1.21, 7.998, 22.124], [4.935, 4.812, 15.576], [5.344, 9.754, 22.407], [6.117, 6.33, 18.444], [7.468, 5.074, 19.053], [6.46, 8.004, 22.114], [6.2, 4.765, 13.956], [4.054, 9.793, 16.071], [2.254, 0.145, 17.071], [7.002, 9.508, 13.492], [9.825, 1.774, 13.823], [7.349, 3.053, 17.629], [9.597, 3.935, 17.916], [2.69, 9.99, 19.866], [3.417, 0.294, 12.251], [10.027, 6.292, 14.292], [5.787, 2.723, 15.747], [1.162, 2.816, 14.218], [5.708, 8.423, 14.98], [4.732, 4.325, 11.266], [0.899, 3.001, 17.033], [6.623, 6.327, 16.402], [4.998, 8.216, 18.165], [5.287, 6.549, 11.54], [10.363, 0.89, 18.137], [9.942, 8.808, 17.913]]}, "structure_after_r2SCAN": {"cell_angstrom": [10.5, 10.5, 29.0], "elements": "O O O O O Si Si O O O O O O O Si O O Si O O O Si Si Si Si O O Si O O O Si O Si O O O O O O O Si O O O Si O Si O O Si Si O O Si O Si O O Si Si O O O Si O Si O O Si O Si O O O O Hf Hf O Hf Hf O O O O O O O O Hf O O Hf Hf O Hf O Hf Hf O O O Hf O Hf Hf O Hf O Hf O O O O Hf O Hf Hf O Hf O Hf O Hf O O O O O O O O O O O O O O O Hf Hf Hf O O O Pm O Lu Lu Pm O O Pm Pm O O O Pm Pm O O O O O", "tags": "00010000110000011110000101110100111110010010011010111110110100111001111021121221221111122221212221111121122211212212122211121112221211222121211211111111111111111111", "positions_angstrom": [[8.595, 2.858, 5.057], [7.49, 2.323, 7.367], [4.572, 2.184, 7.651], [2.159, 4.533, 12.175], [8.938, 7.068, 8.308], [7.246, 3.088, 5.958], [4.482, 1.883, 6.062], [7.182, 4.684, 6.24], [8.414, 5.978, 10.473], [5.546, 10.446, 8.571], [0.291, 10.341, 7.721], [3.583, 8.041, 5.605], [9.866, 8.601, 6.015], [5.073, 6.066, 6.169], [10.054, 2.414, 5.659], [0.271, 6.277, 12.191], [1.069, 7.874, 15.066], [4.954, 1.441, 9.036], [5.052, 0.679, 14.089], [5.875, 2.416, 5.378], [7.478, 7.368, 6.206], [3.532, 6.531, 6.209], [8.811, 2.454, 8.289], [2.544, 3.416, 13.343], [6.568, 6.095, 6.743], [8.615, 3.767, 9.173], [7.472, 3.981, 11.563], [6.321, 1.571, 14.536], [2.935, 6.519, 7.729], [3.548, 4.784, 9.544], [10.207, 0.818, 5.321], [3.209, 9.513, 6.192], [8.202, 7.865, 14.168], [10.344, 9.995, 11.639], [8.648, 4.285, 13.982], [3.611, 0.548, 9.764], [8.994, 1.155, 9.216], [2.65, 5.409, 5.395], [6.499, 6.269, 8.364], [5.554, 2.358, 10.149], [4.184, 0.282, 5.817], [2.167, 3.931, 5.936], [1.136, 5.539, 9.742], [8.343, 9.506, 7.834], [10.048, 2.59, 7.269], [7.69, 6.867, 9.345], [7.482, 0.434, 14.842], [9.527, 10.202, 8.731], [8.936, 10.53, 12.301], [0.786, 3.398, 5.233], [7.052, 7.87, 15.332], [1.069, 9.173, 14.083], [10.044, 9.485, 10.109], [4.286, 8.348, 9.839], [0.879, 5.129, 11.309], [2.064, 4.099, 7.57], [4.155, 9.674, 8.971], [0.915, 0.69, 11.879], [1.741, 9.798, 5.597], [8.717, 4.413, 10.62], [8.673, 8.107, 7.039], [3.147, 9.31, 7.795], [10.148, 3.974, 11.279], [0.416, 8.794, 12.622], [5.495, 7.987, 10.888], [3.262, 2.797, 5.531], [2.335, 5.307, 8.641], [6.992, 8.098, 10.147], [5.441, 9.318, 11.858], [7.318, 3.899, 13.188], [7.086, 2.273, 13.254], [0.245, 10.005, 6.131], [4.119, 2.886, 23.359], [2.458, 8.214, 17.716], [7.891, 0.898, 17.552], [1.678, 2.885, 23.419], [6.713, 9.764, 18.225], [2.827, 4.635, 22.994], [9.327, 8.134, 21.405], [9.161, 0.038, 16.207], [0.238, 6.384, 21.895], [9.368, 9.89, 23.355], [2.969, 2.716, 18.406], [3.348, 3.914, 14.682], [3.615, 2.572, 12.47], [5.155, 0.513, 17.526], [10.542, 10.315, 14.672], [9.367, 2.889, 23.358], [6.926, 2.887, 23.412], [2.826, 1.134, 22.993], [6.607, 1.137, 21.594], [5.201, 4.673, 17.437], [8.073, 4.636, 22.986], [3.936, 4.402, 19.071], [1.677, 9.883, 23.418], [0.24, 2.886, 21.889], [9.33, 1.143, 21.401], [9.246, 1.262, 19.328], [1.345, 9.971, 18.002], [7.496, 7.806, 18.84], [2.595, 9.696, 13.937], [0.181, 9.86, 19.79], [2.826, 8.133, 22.995], [7.607, 8.918, 16.482], [2.104, 6.506, 16.458], [5.488, 6.387, 21.885], [6.603, 4.637, 21.595], [8.074, 8.136, 22.987], [2.536, 5.422, 18.09], [4.122, 1.232, 19.104], [4.079, 1.137, 21.407], [9.484, 2.004, 15.529], [6.927, 6.387, 23.41], [4.12, 9.889, 23.364], [9.377, 8.272, 19.3], [4.078, 8.141, 21.408], [3.925, 8.338, 19.25], [8.076, 1.137, 22.984], [1.355, 1.136, 21.603], [0.242, 9.884, 21.888], [10.286, 6.456, 19.672], [9.548, 4.513, 19.262], [0.958, 5.203, 15.562], [5.489, 2.886, 21.886], [8.165, 2.9, 19.202], [3.834, 6.446, 15.591], [10.628, 2.837, 19.84], [1.353, 4.637, 21.608], [1.679, 6.384, 23.426], [4.122, 6.387, 23.362], [8.148, 10.023, 19.616], [6.927, 9.887, 23.413], [4.955, 6.383, 19.592], [5.323, 9.795, 19.781], [9.324, 4.642, 21.402], [4.075, 4.641, 21.405], [9.368, 6.386, 23.366], [5.174, 2.845, 19.754], [1.355, 8.131, 21.606], [4.969, 4.829, 15.355], [5.488, 9.888, 21.889], [6.35, 6.396, 18.024], [7.87, 5.23, 18.297], [6.604, 8.138, 21.596], [5.959, 4.687, 13.58], [4.103, 9.712, 15.783], [2.367, 0.479, 16.657], [7.132, 9.573, 13.113], [9.902, 1.752, 13.453], [7.914, 3.218, 16.939], [10.044, 3.979, 17.439], [2.848, 10.111, 19.382], [3.475, 0.382, 12.18], [9.977, 6.246, 14.171], [6.039, 2.798, 15.558], [1.255, 2.668, 13.955], [5.801, 8.559, 14.617], [4.819, 4.312, 11.156], [1.19, 2.835, 16.466], [6.695, 6.384, 15.944], [5.184, 8.266, 17.662], [5.328, 6.537, 11.473], [10.476, 1.011, 17.666], [10.089, 8.934, 17.434]]}, "notes_on_the_results": {"known_limit": "Where our DFT code holds a lanthanide's 4f shell in the core, it uses pslibrary's PAW files with an added f projector. That projector was set by agreement with VASP, so a repeat in VASP isn't wholly independent. "}, "run_times": ["melt and quench of 2 cells with the learned potential PET-MAD, 64 runs (164 atoms): 3,929 to 6,379 s each on 4 vCPUs (AMD EPYC).", "r²SCAN relaxation in our DFT code, 128 runs (164 atoms): 197 to 1,053 s each on 16 vCPUs (AMD EPYC, Intel Xeon).", "HSE06 single point in our DFT code, 4 runs (164 atoms): 778 to 956 s each on 16 vCPUs (AMD EPYC, Intel Xeon)."]}